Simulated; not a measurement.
{"formula": "Sc2FeSnC", "space_group": "P4/mmm", "property": "relaxed structure and formation energy", "method": {"name": "r²SCAN", "program": "dft", "known_error": "On magnetic metals in our tests, it missed measured formation enthalpies by 0.08 eV per atom and volumes by 2% on average. Its competing phases and elements may have used any of our builds. Put on one zero, their energies agreed within 0.13 meV per atom in nine of ten, but about one magnetic run in fifty ended in another state."}, "notes": ["A learned potential took the relaxation's first steps, and DFT finished it. No distortion of lower symmetry was looked for, except any that an order of spins or orbitals brings, so the crystal may be unstable against one.", "The values with spin–orbit coupling rest on a further run, with no atom moved and the spins started along c. All the others leave it out.", "The hull is built from a list of measured and predicted phases of these elements, in the same method. Most of those were relaxed by a learned potential and then loosely by DFT, which in a few left the potential's cell as it was.", "In our tests the cohesive energies of 22 transition metals missed by 0.4 eV per atom on average, and a compound carries its elements' errors in proportion.", "The states at the Fermi level are averaged over about 0.1 eV.", "Our list of phases has no other structure of this formula, so none was compared.", "r²SCAN puts the magnetic metals Cr, Fe and Co too low in energy beside many of their compounds, so one that has been made can seem unstable, most of all where that element is among its competing phases. In our tests, the formation energies of CoSb, Co₂P, Zr₂Co, HfCo₂, FeGe, FeSi and Cr₃Si lay about 0.1 to 0.2 eV per atom above measured ones, but those of Pt's alloys with Cr or Fe (CrPt₃, FePt, FePt₃ and Fe₃Pt) lay about as far below. r²SCAN puts grey tin, the reference for Sn, about 0.1 eV per atom too far below white tin, the metal (against the real difference in Mehl et al., arXiv:2010.07168). So a metal's formation energy can be about 0.1 eV too high for each Sn atom, as our fit to measured intermetallics also finds, with a wide scatter. That changes its energy above the hull only where elemental Sn is a competing phase.", "r²SCAN can give a metal moments that are too large, or that the real one lacks, and can choose the wrong order."], "values": {"formation_energy_eV_per_atom": -0.569, "energy_above_hull_meV_per_atom": 60, "cohesive_energy_eV_per_atom": 5.29, "band_gap_eV": 0.0, "states_at_fermi_level_per_eV_per_atom": 0.33, "unenhanced_sommerfeld_coefficient_mJ_per_K2_per_mol_of_atoms": 0.78, "density_g_per_cm3": 5.56, "volume_Å3_per_atom": 16.52, "magnetic_order": "antiferromagnetic", "kind_of_order_is_decided_in_this_method": true, "net_moment_μB_per_formula_unit": 0.0, "formation_energy_with_spin_orbit_eV_per_atom": -0.569, "band_gap_with_spin_orbit_eV": 0.0, "states_at_fermi_level_with_spin_orbit_per_eV_per_atom": 0.33, "dimensions_of_bonding": 3, "is_polar": false, "nearest_neighbours_Å": {"Fe–C": 1.95, "Sc–C": 2.3, "Sc–Sn": 3.02}, "neighbours": {"Sc": "2 C at 2.30 Å (180° apart), 4 Fe at 3.02 Å, 4 Sn at 3.02 Å and 4 Sc at 3.26 Å", "Fe": "2 C at 1.95 Å (180° apart), 8 Sc at 3.02 Å and 4 Sn at 3.26 Å", "Sn": "8 Sc at 3.02 Å and 4 Fe at 3.26 Å [cuboctahedron]", "C": "2 Fe at 1.95 Å (180° apart) and 4 Sc at 2.30 Å [CFe₂Sc₄ octahedron]"}, "shortest_distances_of_other_pairs_Å": {"Fe–Fe": 3.9, "Sn–Sn": 3.9}, "lowest_mixture_of_other_formulas": [{"formula": "Sc2SnC", "space_group": "P6_3/mmc", "share_of_atoms": 0.8, "formation_energy_eV_per_atom": -0.786, "structure_is_from": "OQMD"}, {"formula": "Fe", "share_of_atoms": 0.2}], "energy_above_that_mixture_meV_per_atom": 60}, "structure": {"cell": {"a": 4.605, "c": 3.896}, "sites": [["Sc", "2e", 0, 0.5, 0.5], ["Fe", "1a", 0, 0, 0], ["Sn", "1c", 0.5, 0.5, 0], ["C", "1b", 0, 0, 0.5]], "relaxed_in": "r²SCAN", "before_relaxation": {"source": "a calculated one from the Alexandria database", "space_group": "P4/mmm", "cell": {"a": 4.588, "c": 3.875}, "sites": [["Sc", "2e", 0, 0.5, 0.5], ["Fe", "1a", 0, 0, 0], ["Sn", "1c", 0.5, 0.5, 0], ["C", "1b", 0, 0, 0.5]]}}, "notes_on_the_results": {"notes": ["The formation energy is relative to hcp Sc (ferromagnetic in r²SCAN, unlike the real metal; the moments lower that metal by about 40 meV per Sc atom), ferromagnetic bcc Fe, grey Sn and graphite."]}, "run_times": {"relaxation_and_ground_state": ["The learned potential PET-OMat, first guess at the structure, which DFT may not use (5 atoms): 10 s on 4 vCPUs (AMD EPYC).", "r²SCAN single point, 10 runs: from 4 s (5 atoms, 108 k-points, spin-polarised) to 14 s (10 atoms, 192 k-points, spin-polarised, light settings) on 4 vCPUs, summing to 90 s.", "r²SCAN single point, 3 runs (spin-polarised): from 10 s (20 atoms, 96 k-points, light settings) to 13 s (10 atoms, 512 k-points) on 16 vCPUs, summing to 36 s.", "r²SCAN relaxation (5 atoms, 448 k-points, spin-polarised, 6 steps): 10 s on 4 vCPUs (AMD EPYC).", "r²SCAN relaxation, 2 runs (10 atoms, 216 k-points, spin-polarised, 5 steps): 10 s each on 16 vCPUs (AMD EPYC).", "r²SCAN single point with band energies (10 atoms, 512 k-points, bands at 247 k-points, spin-polarised): 30 s on 16 vCPUs (AMD EPYC).", "r²SCAN single point with density of states (10 atoms, 128 k-points, 1,024-point k-mesh for the density of states, spin-polarised): 15 s on 16 vCPUs (AMD EPYC).", "r²SCAN+SOC single point with density of states (10 atoms, 128 k-points, 1,024-point k-mesh for the density of states): 42 s on 16 vCPUs (AMD EPYC).", "Together these used 45 vCPU-minutes."]}}